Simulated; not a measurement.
{"material": "amorphous Si₈₃Ge₁₇ oxide", "family": "silicate glasses and oxynitrides", "design": {"base": "Si", "second": "Ge", "second_percent": 17, "third": null, "third_percent": 0, "fourth": null, "fourth_percent": 0, "nitrogen": 0}, "nominal_atomic_percent": {"Ge": 5.67, "O": 66.67, "Si": 27.67}, "method": "One cell of this glass, which learned potentials quenched from the melt and DFT then relaxed. One cell's values scatter about the glass's. Springs kept the hot anions from pairing. So fast a quench leaves more disorder than a real glass has, and the composition may really crystallise or unmix. VASP then calculated the cells in r²SCAN+rVV10 at one k-point, without spin. A cell counts as relaxed if no force is over 0.15 eV/Å. A learned potential proposes how the ions follow a strain or a field, and directions in which it slides are pinned. That can leave one cell's modulus a fifth too high. The moduli are Voigt's averages, an upper bound. Neighbours are counted within 1.32 times the cation's usual distance to its three nearest anions, and their means are over the cations. The mean bond length averages each kind of bond's median. The formation energy is from the elements' crystals and molecules, whose runs had their own cutoff and k-meshes, with no correction. The electrons' responses are plain r²SCAN's. The spectrum is of independent electrons on a finer mesh, with the empty bands raised by HSE06's shift. Tauc's line is fitted where α is 30,000 to 100,000 per cm, and no gap is given where it ends well below the cells' lowest transitions. The index is at 633 nm, from ε∞ in a finite field, with that spectrum's dispersion.", "check_against_measurements": {"summary": "Against measurements on dense films and bulk glasses of oxides and oxynitrides, this method's mean error, and its root-mean-square error in a change, were: density 1% low and 5% (45 cases); Young's modulus 18% low and 21% (29 cases); index 1% high and 3% (34 cases); dielectric constant κ 3% low and 37% (76 cases); Tauc gap 13% low and 23% (31 cases, and 1 with no value). Over amorphous materials of all sorts, they were 1% high and 2% for 50 bond lengths, and 1% high and 13% for 53 coordination numbers. No formation energy or thermal conductivity was compared.", "properties": {"density": {"bar": "met", "least_change_taken_as_resolved": "12%"}, "Young's modulus": {"bar": "missed, with an error in a change of 21% (23% among films), against a bar of 11% and 64% for predicting no change", "least_change_taken_as_resolved": "26%"}, "refractive index": {"bar": "missed, with an error in a change of 4.1% among films, against a bar of 3.5% and 19% for predicting no change", "least_change_taken_as_resolved": "7%"}, "dielectric constant κ": {"bar": "missed, with an error in a change of 37% (45% among films), against a bar of 15% and 90% for predicting no change", "least_change_taken_as_resolved": "57%"}, "Tauc gap": {"bar": "missed, with an error in a change of 23%, against a bar of 9% and 39% for predicting no change", "least_change_taken_as_resolved": "26%"}, "mean bond length": {"bar": "missed, with an error in a change of 2.7% among films, against a bar of 2% and 22% for predicting no change", "least_change_taken_as_resolved": "4%"}, "mean coordination number": {"bar": "missed, with an error in a change of 13% (15% among films), against a bar of 10% and 69% for predicting no change", "least_change_taken_as_resolved": "17%"}}}, "atoms_in_the_cell": {"Ge": 6, "O": 68, "Si": 28}, "density_g_per_cm3": 2.552, "youngs_modulus_gpa": 63.828, "mean_coordination": 4.0, "mean_bond_length_angstrom": 1.64, "formation_energy_ev_per_atom": -2.749, "bulk_modulus_gpa": 37.574, "shear_modulus_gpa": 26.226, "failures": [], "structure_from_the_learned_potential": {"cubic_cell_side_angstrom": 11.525, "positions_angstrom": {"Ge": [[4.997, 11.484, 5.344], [4.273, 3.823, 11.253], [9.798, 2.247, 6.737], [6.515, 7.533, 5.324], [1.012, 4.053, 3.192], [0.78, 6.538, 11.446]], "O": [[3.837, 5.439, 7.366], [1.068, 7.913, 7.815], [3.933, 2.301, 0.51], [0.46, 2.578, 9.409], [9.079, 4.869, 5.215], [10.251, 8.583, 6.894], [5.923, 4.301, 0.085], [1.6, 4.676, 8.413], [6.146, 6.408, 1.923], [6.661, 5.853, 4.944], [1.854, 7.237, 10.268], [1.528, 6.508, 1.49], [10.622, 1.019, 7.638], [5.523, 7.502, 6.746], [6.85, 10.37, 8.572], [4.792, 11.319, 0.77], [0.106, 8.808, 2.602], [10.435, 4.612, 8.89], [7.847, 2.269, 1.238], [7.414, 7.842, 8.905], [10.993, 3.434, 6.257], [0.101, 4.212, 1.669], [0.525, 4.941, 10.807], [7.924, 5.16, 9.021], [2.346, 1.37, 4.981], [0.804, 9.923, 0.286], [8.689, 2.972, 7.867], [8.869, 3.056, 10.452], [9.85, 9.971, 1.119], [9.595, 3.153, 2.884], [2.152, 9.715, 9.528], [8.716, 0.423, 11.127], [6.101, 1.201, 4.712], [8.136, 4.845, 1.364], [5.503, 6.177, 9.101], [7.214, 3.741, 3.534], [0.512, 2.314, 3.12], [2.486, 0.277, 11.192], [3.772, 6.853, 2.674], [10.459, 1.932, 0.729], [2.645, 4.549, 2.99], [5.06, 8.842, 1.554], [0.334, 0.012, 9.717], [6.916, 0.983, 7.145], [8.49, 9.5, 10.494], [6.84, 3.461, 5.998], [1.669, 0.958, 7.612], [10.986, 7.656, 0.253], [4.097, 0.575, 6.714], [3.446, 5.139, 0.513], [1.201, 10.705, 4.001], [3.841, 3.747, 9.55], [3.86, 10.892, 4.184], [7.23, 10.375, 1.135], [8.579, 10.547, 6.556], [7.204, 6.55, 11.114], [2.739, 0.692, 2.297], [8.107, 8.226, 5.394], [5.693, 8.181, 3.944], [6.037, 10.263, 6.034], [0.702, 8.303, 5.187], [3.129, 3.009, 7.027], [0.196, 5.031, 4.352], [10.196, 9.801, 4.587], [5.861, 9.367, 10.677], [3.604, 7.879, 8.409], [11.081, 6.172, 6.469], [8.735, 1.741, 5.439]], "Si": [[2.777, 1.499, 6.57], [8.946, 1.927, 0.076], [8.152, 3.495, 2.262], [10.902, 2.789, 2.007], [7.038, 6.396, 9.52], [7.124, 1.878, 5.8], [5.716, 9.998, 0.653], [1.45, 10.73, 10.573], [0.056, 7.715, 6.583], [3.13, 4.198, 8.128], [6.798, 5.52, 0.752], [7.135, 9.244, 9.666], [9.263, 9.287, 5.827], [4.625, 6.762, 7.865], [8.975, 3.949, 9.101], [8.593, 10.464, 0.251], [0.403, 1.167, 8.595], [2.14, 8.186, 8.999], [7.505, 4.513, 4.947], [0.192, 9.42, 4.096], [2.471, 0.185, 3.829], [2.894, 5.757, 1.902], [10.675, 4.887, 5.575], [0.395, 4.205, 9.378], [3.492, 0.765, 0.838], [7.109, 10.9, 7.104], [11.197, 9.068, 1.066], [5.202, 7.575, 2.53]]}}, "structure_relaxed_by_dft": {"cubic_cell_side_angstrom": 11.455, "positions_angstrom": {"Ge": [[4.971, 11.382, 5.29], [4.281, 3.841, 11.171], [9.74, 2.203, 6.643], [6.479, 7.565, 5.295], [1.031, 3.951, 3.183], [0.793, 6.474, 11.418]], "O": [[3.807, 5.438, 7.293], [1.052, 7.825, 7.837], [3.944, 2.319, 0.492], [0.402, 2.553, 9.323], [9.016, 4.853, 5.171], [10.203, 8.553, 6.897], [5.934, 4.314, 0.066], [1.582, 4.641, 8.329], [6.153, 6.43, 1.89], [6.61, 5.878, 4.915], [1.898, 7.199, 10.283], [1.513, 6.422, 1.549], [10.567, 0.957, 7.515], [5.473, 7.513, 6.703], [6.808, 10.347, 8.546], [4.736, 11.251, 0.7], [0.097, 8.72, 2.62], [10.353, 4.616, 8.823], [7.768, 2.264, 1.227], [7.38, 7.797, 8.776], [10.935, 3.404, 6.195], [0.155, 4.081, 1.633], [0.539, 4.894, 10.739], [7.834, 5.092, 8.909], [2.364, 1.366, 4.956], [0.785, 9.872, 0.327], [8.655, 2.906, 7.805], [8.825, 3.025, 10.385], [9.764, 9.898, 1.148], [9.537, 3.119, 2.873], [2.124, 9.678, 9.501], [8.59, 0.389, 11.051], [6.031, 1.204, 4.654], [8.14, 4.845, 1.357], [5.457, 6.165, 9.057], [7.141, 3.754, 3.496], [0.495, 2.214, 3.155], [2.413, 0.343, 11.119], [3.778, 6.76, 2.742], [10.367, 1.831, 0.746], [2.673, 4.435, 2.987], [4.918, 8.781, 1.517], [0.263, 11.45, 9.665], [6.838, 1.007, 7.089], [8.437, 9.391, 10.44], [6.773, 3.473, 5.962], [1.679, 0.933, 7.594], [10.912, 7.586, 0.275], [4.081, 0.51, 6.685], [3.459, 5.143, 0.526], [1.193, 10.66, 3.956], [3.826, 3.754, 9.479], [3.835, 10.793, 4.128], [7.141, 10.254, 1.14], [8.554, 10.529, 6.559], [7.239, 6.538, 11.009], [2.738, 0.735, 2.273], [8.087, 8.211, 5.372], [5.693, 8.21, 3.891], [6.039, 10.181, 5.984], [0.731, 8.283, 5.201], [3.149, 2.979, 6.98], [0.197, 4.988, 4.281], [10.156, 9.788, 4.588], [5.806, 9.257, 10.589], [3.589, 7.875, 8.379], [11.02, 6.139, 6.412], [8.653, 1.734, 5.35]], "Si": [[2.784, 1.467, 6.548], [8.863, 1.888, 0.073], [8.103, 3.487, 2.247], [10.839, 2.692, 2.014], [7.01, 6.36, 9.423], [7.051, 1.892, 5.739], [5.63, 9.91, 0.623], [1.4, 10.686, 10.534], [0.069, 7.672, 6.58], [3.12, 4.186, 8.055], [6.813, 5.532, 0.734], [7.09, 9.172, 9.587], [9.23, 9.27, 5.826], [4.588, 6.754, 7.815], [8.912, 3.907, 9.024], [8.509, 10.365, 0.265], [0.374, 1.132, 8.527], [2.134, 8.144, 8.998], [7.434, 4.527, 4.909], [0.206, 9.373, 4.093], [2.464, 0.198, 3.789], [2.896, 5.686, 1.942], [10.614, 4.859, 5.516], [0.379, 4.181, 9.302], [3.465, 0.797, 0.807], [7.071, 10.861, 7.075], [11.112, 8.996, 1.091], [5.163, 7.547, 2.518]]}}, "run_times": ["melt and quench on the learned potential PET-MAD-S 1.6 (with VASP's single points, to correct its pressure), 6 runs (99 to 102 atoms): 3,957 to 9,775 s each on 4 vCPUs (AMD EPYC, Intel Xeon).", "r²SCAN+rVV10 relaxation in VASP, 6 runs (99 to 102 atoms): 420 to 980 s each on 16 vCPUs (AMD EPYC, Intel Xeon).", "r²SCAN response to a field in VASP, 4 runs (99 to 102 atoms): 1,135 to 2,369 s each on 16 vCPUs (AMD EPYC, Intel Xeon).", "r²SCAN+rVV10 force constants in VASP, 4 runs (99 to 102 atoms): 794 to 1,483 s each on 16 vCPUs (AMD EPYC, Intel Xeon).", "r²SCAN+rVV10 elastic constants in VASP, 6 runs (99 to 102 atoms): 1,588 to 2,518 s each on 16 vCPUs (AMD EPYC).", "HSE06 levels in VASP, 4 runs (99 to 102 atoms): 209 to 382 s each on 16 vCPUs (AMD EPYC).", "r²SCAN optical spectrum in VASP, 4 runs (99 to 102 atoms): 444 to 1,256 s each on 16 vCPUs (AMD EPYC, Intel Xeon).", "r²SCAN response to a field in VASP (again, by damped steps, as the Born charges had missed their sum rule), 2 runs (99 to 102 atoms): 1,109 to 1,747 s each on 16 vCPUs (AMD EPYC, Intel Xeon)."]}